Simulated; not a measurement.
{"formula": "Sr2Pd5Si3", "space_group": "Ibam", "property": "orbital make-up of the electronic states", "method": {"name": "r²SCAN, with Löwdin's projections of the states", "program": "our DFT code", "known_error": "In our tests on 61 crystals, our DFT code and VASP agreed within 0.05 eV on a centre and 1 point on a share nine times in ten, but another choice of orbitals often changes a share by 10 to 60% of itself, and typically moves a centre by 0.1 eV, or by 0.3 for an early metal's d and 0.7 for a metal's p."}, "notes": ["Our DFT code projects the states on free atoms' orbitals, made orthogonal by Löwdin's method, and our own script averages over energy, so counts and shares are approximate.", "A shell's centre is the mean energy of the middle 80% of its filled states, over all its element's atoms, and its marks are the means around their 10% and 90% points. Its count includes its share of the bonds, so a formally empty shell has one too.", "Energies are from the Fermi level, and states are counted down to −12 eV, or −17 for Si 3p. A shell may have gaps between its marks, so its centre is a mean and needn't be a level. Weight in a distant band can pull a mark far out, and the centre too.", "Densities of states are of both spins, and are converged to about 5%, except beside narrow peaks and in dips. Those at the Fermi level are averaged over about 0.1 eV, so beside a steep edge they take in its tail.", "The rest of the states lies in shells that aren't named, such as most elements' outer s, or in no orbital, as between the atoms. Most metals' empty p shells aren't projected on, so their neighbours' counts and shares take in part of that weight.", "The empty d shell of Sr is projected on for the shares, and not for the counts.", "The d shell of Sr is wide enough to take in part of the neighbours' states, so its weight at the Fermi level can be too high."], "values": {"filled_shells": {"Pd 4d": {"electrons_per_atom": 9.4, "centre_eV": -3.55, "lower_mark_eV": -5.1, "upper_mark_eV": -1.9}, "Si 3p": {"electrons_per_atom": 3.0, "centre_eV": -3.35, "lower_mark_eV": -5.4, "upper_mark_eV": -0.4}}, "states_at_the_fermi_level_per_eV_per_atom": 0.41, "mean_states_per_eV_per_atom_in_ranges_from_the_fermi_level": {"−1.5 to 0 eV": 0.45, "−0.3 to 0 eV": 0.47, "0 to 0.3 eV": 0.44, "0 to 1.5 eV": 0.42}, "shares_at_the_fermi_level_percent": {"Si 3p": 38, "Pd 4d": 29, "Sr 4d": 17, "the rest": 16}, "states_at_the_fermi_level_per_eV_per_atom_of_its_element": {"Sr 4d": 0.35, "Pd 4d": 0.24, "Si 3p": 0.53}}, "structure": {"cell": {"a": 9.528, "b": 12.553, "c": 6.359}, "sites": [["Sr", "8j", 0.247, 0.3676, 0], ["Pd", "4a", 0, 0, 0.25], ["Pd", "8g", 0, 0.2288, 0.25], ["Pd", "8j", 0.125, 0.6091, 0], ["Si", "4b", 0.5, 0, 0.25], ["Si", "8j", 0.1208, 0.1206, 0]], "relaxed_in": "r²SCAN", "starting_structure": "a calculated one from the Alexandria database"}, "ground_state": {"method": "r²SCAN", "program": "our DFT code", "energy_above_hull_meV_per_atom": 41, "magnetic_order": "none"}, "notes_on_the_results": {"notes": ["Within 1.5 eV of the Fermi level the density of states, per eV and atom and averaged over about 0.1 eV, is highest (0.52) at +0.45 eV. Within 1.5 eV of the Fermi level it is lowest (0.36) at −0.70 eV."]}, "run_times": {"this_property": ["Our DFT code, r²SCAN single point with density of states, 2 runs (20 atoms, 7×7×7 k-mesh, 13×13×13 k-mesh for the density of states): 2.3 to 2.4 min each on 16 vCPUs (AMD EPYC).", "Of these, the runs added for the analysis of the shells (methods run: r²SCAN) used 38 vCPU-minutes.", "Of these, the runs added for the analysis of the Fermi level (methods run: r²SCAN) used 37 vCPU-minutes.", "A calculation may also rest on runs that weren't added for it."]}}